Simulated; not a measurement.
{"formula": "Au2Sn2Sb", "space_group": "Cc", "property": "band gap", "method": {"name": "HSE06, without phonons or spin–orbit coupling, but for the values that name the coupling", "program": "dft", "known_error": "In our tests HSE06 closed several narrow gaps, of up to 0.3 eV, and an optical one of 0.75 eV. A zero can also be false where the real crystal has a lower symmetry."}, "structure": {"cell": {"a": 11.238, "b": 7.472, "c": 6.881, "beta": 121.25}, "sites": [["Au", "4a", 0, 0.2417, 0], ["Au", "4a", 0.1757, 0.2542, 0.7851], ["Sn", "4a", 0.0796, 0.4255, 0.3864], ["Sn", "4a", 0.4174, 0.4241, 0.0745], ["Sb", "4a", 0.2623, 0.0688, 0.2065]], "relaxed_in": "r²SCAN+rVV10", "starting_structure": "a calculated one from the Alexandria database"}, "values": {"band_gap_eV": 0.0, "band_gap_with_spin_orbit_eV": 0.0}, "ground_state": {"method": "r²SCAN+rVV10", "program": "dft", "energy_above_hull_meV_per_atom": 94, "band_gap_eV": 0.0, "band_gap_with_spin_orbit_eV": 0.0, "magnetic_order": "none"}, "notes_on_the_results": {"notes": ["When HSE06 is made self-consistent with spin–orbit coupling, there is still no gap."]}, "run_times": {"this_property": ["HSE06 single point with band energies (10 atoms, 60 k-points, bands at 9 k-points): 46 s on 16 vCPUs (AMD EPYC).", "r²SCAN+SOC single point with band energies (10 atoms, 5×5×5 k-mesh, with a search for the band edges over many further k-points): 36 s on 16 vCPUs (AMD EPYC).", "HSE06+SOC single point with band energies (10 atoms, 60 k-points, bands at 3 k-points): 2.4 min on 32 vCPUs (AMD EPYC).", "r²SCAN single point (10 atoms, 48 k-points): 13 s on 4 vCPUs (Intel Xeon).", "r²SCAN single point (10 atoms, 392 k-points): 18 s on 16 vCPUs (AMD EPYC).", "r²SCAN single point with band energies (10 atoms, 192 k-points, bands at 258 k-points): 34 s on 16 vCPUs (AMD EPYC).", "Together these used 1.9 vCPU-hours."]}}